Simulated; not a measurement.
{"formula": "K2BiPuO6", "space_group": "Fm-3m", "property": "band gap", "method": {"name": "HSE06, without phonons or spin–orbit coupling", "program": "dft", "known_error": "We have no test on such magnets, and in our tests on four magnetic dioxides of actinides HSE06 missed the measured gap by 0.3 eV on average."}, "notes": ["Whether the gap is direct is judged in the zone of the magnetic cell, which is twice as large as the crystal's primitive cell and folds its bands.", "Spin–orbit coupling, which is left out, may narrow this gap.", "In our tests on 266 insulators with bismuth, it took 0.45 eV off the gap in the median, and up to 1.7.", "HSE06 with spin–orbit coupling isn't set up here for magnets.", "The remaining notes are on the crystal's structure and ground state.", "A partly filled 5f shell has several states in r²SCAN, and a calculation can end in one that is up to 0.1 eV per atom above the lowest, with another gap and another ranking of the magnetic orders.", "r²SCAN puts the filled 5f levels of plutonium too high and the empty ones too low, so the real gap may be much wider than r²SCAN's, as it was by 1.5 to 2 eV in our tests of three dioxides.", "The ground state's two gaps alone don't show whether spin–orbit coupling has inverted the bands.", "r²SCAN can choose the wrong magnetic order, or give one to a crystal that really has none."], "caution": "The crystal's structure or ground state is in some doubt; see the notes after the results.", "structure": {"cell": {"a": 8.607}, "sites": [["K", "8c", 0.25, 0.25, 0.25], ["Bi", "4a", 0, 0, 0], ["Pu", "4b", 0.5, 0.5, 0.5], ["O", "24e", 0.2665, 0, 0]], "relaxed_in": "r²SCAN", "starting_structure": "a calculated one from the Alexandria database"}, "values": {"band_gap_eV": 1.93, "gap_type": "indirect", "least_direct_gap_eV": 2.13, "band_gap_with_spin_orbit_eV": null}, "ground_state": {"method": "r²SCAN", "program": "dft", "energy_above_hull_meV_per_atom": 2, "band_gap_eV": 1.24, "band_gap_with_spin_orbit_eV": 0.76, "magnetic_order": "antiferromagnetic"}, "notes_on_the_results": {"notes": ["The remaining notes are on the crystal's structure and ground state.", "The ground state's moments on plutonium are the spins alone, without the orbital moments that spin–orbit coupling brings. The real moments on plutonium, and their order, may be quite different, or they may vanish."]}, "run_times": {"this_property": ["HSE06 single point with band energies (20 atoms, 25 k-points, bands at 3 k-points, spin-polarised): 3.0 min on 16 vCPUs (AMD EPYC).", "PBEsol+U single point, 2 runs (20 atoms, 16 k-points, spin-polarised): 11 to 16 s each on 4 vCPUs.", "PBEsol+U search for the lowest filling of the orbitals (20 atoms, 16 k-points, spin-polarised, light settings): 12 s on 4 vCPUs (Intel Xeon).", "HSE06 single point (20 atoms, 25 k-points, spin-polarised): 2.1 min on 16 vCPUs (AMD EPYC).", "Together these used 85 vCPU-minutes."]}}